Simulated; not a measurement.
{"formula": "RbAcCuO3", "space_group": "C2/m", "property": "relaxed structure and formation energy", "method": {"name": "r²SCAN+U (U = 3 eV on Cu)", "program": "dft", "known_error": "On oxides, oxysalts and halides of mono- and divalent Cu in our tests, each left out of the fit of its elements' energies, it missed measured formation enthalpies by 0.02 eV per atom on average."}, "notes": ["A learned potential took the relaxation's first steps, and DFT finished it. No distortion of lower symmetry was looked for, except any that an order of spins or orbitals brings, so the crystal may be unstable against one.", "The values with spin–orbit coupling rest on a further run, with no atom moved and the spins started along c. All the others leave it out.", "The hull is built from a list of measured and predicted phases of these elements, in the same method. Most of those were relaxed by a learned potential and then loosely by DFT, which in a few left the potential's cell as it was.", "The energies of the metals with a U, and of O₂, F₂ and Cl₂, each have a shift that is fitted to measured formation enthalpies.", "A label such as O1 counts that element's sites, in the structure's order.", "The formation energy is relative to bcc Rb, Cu's fitted energy, fcc Ac and O₂'s fitted energy.", "Our list of phases has no other structure of this formula, so none was compared.", "Actinium has no stable isotope, so this crystal is radioactive.", "Its gap is called direct or indirect in the zone of the magnetic cell, which is twice as large as the crystal's primitive cell and folds its bands.", "In our tests on ten oxides and oxychlorides of divalent Cu, the gap in r²SCAN with a U missed measured ones by 0.4 eV on average, and was from 1.0 too narrow to 0.4 too wide.", "r²SCAN+U can choose the wrong magnetic order, or give one to a crystal that really has none."], "caution": "Some of these results are doubtful; see the notes after them.", "structure": {"cell": {"a": 13.683, "b": 4.054, "c": 7.779, "beta": 106.2}, "sites": [["Rb", "4i", 0.138, 0, 0.0634], ["Cu", "4i", 0.4917, 0, 0.7128], ["Ac", "4i", 0.1506, 0, 0.5863], ["O", "4i", 0.0082, 0, 0.3015], ["O", "4i", 0.3429, 0, 0.6302], ["O", "4i", 0.3614, 0, 0.223]], "relaxed_in": "r²SCAN+U (U = 3 eV on Cu)", "before_relaxation": {"source": "a calculated one from the Alexandria database", "space_group": "C2/m", "cell": {"a": 13.641, "b": 4.106, "c": 7.882, "beta": 105.97}, "sites": [["Rb", "4i", 0.138, 0, 0.0628], ["Cu", "4i", 0.4915, 0, 0.707], ["Ac", "4i", 0.1497, 0, 0.5839], ["O", "4i", 0.0081, 0, 0.3015], ["O", "4i", 0.3424, 0, 0.6292], ["O", "4i", 0.3613, 0, 0.2273]]}}, "values": {"formation_energy_eV_per_atom": -2.194, "energy_above_hull_meV_per_atom": 10, "band_gap_eV": 1.65, "gap_is_direct": false, "least_direct_gap_eV": 1.7, "density_g_per_cm3": 6.8, "volume_Å3_per_atom": 17.27, "magnetic_order": "antiferromagnetic", "kind_of_order_is_decided_in_this_method": true, "net_moment_μB_per_formula_unit": 0.0, "formation_energy_with_spin_orbit_eV_per_atom": -2.193, "band_gap_with_spin_orbit_eV": 1.61, "dimensions_of_bonding": 3, "is_polar": false, "nearest_neighbours_Å": {"Cu–O": 1.93, "Ac–O": 2.51, "Rb–O": 2.9}, "neighbours": {"Rb": "7 O at 2.90 to 3.08 Å", "Cu": "4 O (1 at 1.93, 1 at 1.96 and 2 at 2.03 Å) [CuO₄ square]", "Ac": "7 O at 2.51 to 2.65 Å", "O1": "2 Cu at 2.03 Å (174° apart), 2 Ac at 2.51 and 2.56 Å and 2 Rb at 2.90 and 2.98 Å", "O2": "1 Cu at 1.96 Å, 3 Ac (1 at 2.56 and 2 at 2.65 Å) and 2 Rb at 3.08 Å", "O3": "1 Cu at 1.93 Å, 2 Ac at 2.54 Å and 3 Rb (1 at 2.96 and 2 at 3.01 Å)"}, "shortest_distances_of_other_pairs_Å": {"Cu–Ac": 3.28, "Cu–Cu": 3.38, "Rb–Cu": 3.47, "Rb–Rb": 3.63, "Rb–Ac": 3.76, "Ac–Ac": 3.92}, "lowest_mixture_of_other_formulas": [{"formula": "Rb4Cu3O6", "space_group": "C2/m", "share_of_atoms": 0.361, "formation_energy_eV_per_atom": -1.186, "structure_is_by_analogy": true}, {"formula": "Ac2O3", "space_group": "P-3m1", "share_of_atoms": 0.278, "formation_energy_eV_per_atom": -3.688, "structure_is_from": "the Materials Project"}, {"formula": "Ac2CuO4", "space_group": "I4/mmm", "share_of_atoms": 0.194, "formation_energy_eV_per_atom": -2.903, "structure_is_from": "our own calculations"}, {"formula": "RbCuO", "space_group": "I4/mmm", "share_of_atoms": 0.167, "formation_energy_eV_per_atom": -1.12, "structure_is_from": "the Materials Project"}], "energy_above_that_mixture_meV_per_atom": 10}, "notes_on_the_results": {"notes": ["Through its 4 O, Cu shares edges with 4 Ac, and corners with 2 Cu (Cu–O–Cu 174°) and 1 Ac. Through its 7 O, Ac shares edges with 4 Cu and 5 Ac, and a corner with 1 Cu. That count leaves out Rb.", "Occupations of the d shells' natural orbitals, out of 1 for each spin, with U = 3 eV on Cu: Cu, majority 1.00 × 3, 0.98, 0.96 and minority 1.00 × 3, 0.96, 0.50.", "The electrons with a U may settle in several states, and this is the lowest that a search found in this cell."]}, "run_times": {"relaxation_and_ground_state": ["The learned potential PET-MAD, first guess at the structure, which DFT may not use (12 atoms): 11 s on 4 vCPUs (Intel Xeon).", "r²SCAN+U single point, 7 runs: from 36 s (12 atoms, 144 k-points, light settings) to 72 s (24 atoms, 12 k-points, spin-polarised, light settings) on 4 vCPUs (Intel Xeon), summing to 6.1 min.", "r²SCAN+U single point, 20 runs (spin-polarised): from 17 s (12 atoms, 162 k-points, light settings) to 9.2 min (12 atoms, 540 k-points) on 16 vCPUs, summing to 23 min.", "r²SCAN+U search for the lowest filling of the orbitals, 3 runs (spin-polarised, light settings): from 17 s (12 atoms, 16 k-points) to 44 s (24 atoms, 8 k-points) on 4 vCPUs (Intel Xeon), summing to 85 s.", "r²SCAN+U relaxation, 4 runs (spin-polarised): from 2.0 min (24 atoms, 24 k-points, 7 steps) to 9.2 min (12 atoms, 540 k-points, 5 steps) on 16 vCPUs (Intel Xeon), summing to 19 min.", "r²SCAN+U single point with band energies, 4 runs (24 atoms, spin-polarised): from 46 s (18 k-points, bands at 13 k-points) to 3.3 min (96 k-points, bands at 124 k-points) on 16 vCPUs, summing to 7.8 min.", "r²SCAN+U+SOC single point with band energies (24 atoms, 18 k-points, bands at 13 k-points): 6.2 min on 16 vCPUs (Intel Xeon).", "Together these used 15 vCPU-hours."]}}